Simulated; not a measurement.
{"formula": "C35H24N2O14Rh2", "space_group": "P-1", "property": "refractive index and optical absorption", "method": {"name": "r²SCAN+rVV10 by independent particles, moved to HSE06's gap, without excitons, local fields, phonons or spin–orbit coupling", "program": "dft", "known_error": "In our tests on 54 crystals with direct gaps over 1.2 eV, it missed the refractive index measured below the gap by 3% on average, while Abbe numbers were about a quarter too high, and absorption near the edge was often only half the measured."}, "notes": ["Local fields would lower the index and the absorption most for light polarised perpendicular to its chains.", "If this gap lies between the filled and the empty d levels of Rh, excitations within that shell can absorb light far below it.", "The onsets share the error of HSE06's gap. In our tests on 13 compounds of Ru, Rh or Os without moments, to which it gave under 2.3 eV, HSE06's gap was always wider than the measured one, by 0.35 eV on average.", "Coordinates of k are in the reciprocal axes of the conventional cell.", "The remaining notes are on the crystal's structure and ground state.", "In our tests on compounds of Rh, Ir, Pd, Pt or Au with oxygen or a halogen, the gap in r²SCAN+rVV10 was typically 30 to 50% narrower than HSE06's, which may itself be too wide."], "values": {"refractive_index_at_long_wavelengths": 1.8, "electronic_permittivity": 3.24, "refractive_index_at_589_nm": 1.89, "refractive_index_at_589_nm_by_polarisation": {"at 44° from b": 1.73, "at 38° from c": 1.79, "at 6° from a": 2.12}, "birefringence_at_long_wavelengths": 0.272, "birefringence_at_589_nm": 0.391, "abbe_number": 6.9, "onset_of_direct_absorption_at_1_per_μm_eV": 2.82, "onset_above_band_gap_eV": 0.0, "onset_of_direct_absorption_at_10_per_μm_eV": 2.82, "direct_absorption_at_589_nm_per_μm": 0, "efficiency_of_an_ideal_solar_cell_0.5_μm_thick_by_direct_absorption_percent": 6.2}, "structure": {"cell": {"a": 9.446, "b": 10.085, "c": 10.994, "alpha": 69.97, "beta": 66.11, "gamma": 62.95}, "sites": [["N", "2i", 0.1487, 0.4863, 0.5072], ["H", "2i", -0.0082, 0.3981, 0.3339], ["H", "2i", -0.0059, 0.9043, 0.6265], ["H", "2i", 0.0503, 0.7083, 0.2607], ["H", "2i", 0.1812, 0.8464, 0.2991], ["H", "2i", 0.2126, 0.0881, 0.1493], ["H", "2i", 0.2643, 0.3739, 0.3464], ["H", "2i", 0.2471, 0.2196, 0.9098], ["H", "2i", 0.2566, 0.1941, 0.6899], ["H", "2i", 0.3642, 0.6741, 0.0872], ["H", "2i", 0.3902, 0.0749, 0.272], ["H", "2i", 0.3988, 0.8045, 0.8463], ["H", "2i", 0.4298, 0.9481, 0.6122], ["Rh", "2i", 0.3769, 0.4897, 0.5041], ["C", "1a", 0, 0, 0], ["C", "2i", 0.0033, 0.5566, 0.5922], ["C", "2i", 0.0478, 0.8937, 0.316], ["C", "2i", 0.0264, 0.1856, 0.704], ["C", "2i", 0.0492, 0.9687, 0.6415], ["C", "2i", 0.1314, 0.5721, 0.9904], ["C", "2i", 0.1455, 0.4297, 0.415], ["C", "2i", 0.1985, 0.1299, 0.678], ["C", "2i", 0.2214, 0.9111, 0.6172], ["C", "2i", 0.3054, 0.1398, 0.0984], ["C", "2i", 0.2958, 0.9932, 0.6338], ["C", "2i", 0.3242, 0.2135, 0.964], ["C", "2i", 0.3242, 0.7621, 0.5751], ["C", "2i", 0.4053, 0.1329, 0.1667], ["C", "2i", 0.4439, 0.2802, 0.8967], ["C", "2i", 0.4556, 0.7273, 0.0346], ["C", "2i", 0.4632, 0.3601, 0.7531], ["C", "2i", 0.4757, 0.8002, 0.8998], ["O", "2i", 0.0311, 0.8863, 0.9728], ["O", "2i", 0.0951, 0.5999, 0.8929], ["O", "2i", 0.1675, 0.5452, 0.0878], ["O", "2i", 0.2483, 0.6939, 0.5619], ["O", "2i", 0.3565, 0.3791, 0.7004], ["O", "2i", 0.4143, 0.5962, 0.3064], ["O", "2i", 0.4802, 0.7135, 0.5557]], "relaxed_in": "r²SCAN+rVV10", "starting_structure": "a measured one from the Crystallography Open Database"}, "ground_state": {"method": "r²SCAN+rVV10", "program": "dft", "energy_above_hull_meV_per_atom": 208, "magnetic_order": "none"}, "notes_on_the_results": {"notes": ["Every transition is moved up by 1.17 eV, which makes the least direct gap 2.82 eV, as in HSE06. That is also its band gap.", "The transition across r²SCAN+rVV10's least direct gap, at the zone-boundary point k = (0, 0.5, 0.5), is weak: its Kane energy 2|p|²/m is 0.82 eV, as a mean over polarisations. The first transition at that point whose mean Kane energy is 1 eV or more lies 1.73 eV higher. But absorption is strong just above that gap, so the transition across the least direct gap doesn't describe the edge.", "Some polarisation reaches 1 per μm at 2.82 eV, and each has done so by 3.73 eV. But they don't all reach it at once until 4.57 eV.", "Up to 10 eV, the mean ε₂, smoothed by 0.1 eV, has 7 peaks, of which the lowest in energy and the most prominent are 1.8 at 2.9 eV, 2.9 at 4.6 eV, 4.5 at 5.8 eV and 5.2 at 6.7 eV.", "Sunlight (AM1.5G) offers 3.0 mA/cm² above the band gap of 2.82 eV, of which a film 500 nm thick on a mirror, with no reflection at its front, absorbs 2.7. With only the radiative loss of a perfect absorber with that gap, a film's efficiency would be 6.2%."]}, "run_times": {"this_property": ["HSE06 single point with band energies (77 atoms, 12 k-points, bands at 6 k-points): 43 s on 32 vCPUs (AMD EPYC).", "r²SCAN+rVV10 single point with independent-particle optics (77 atoms, 3×3×3 k-mesh, 351 bands, k·p interpolation between the k-points): 89 s on 16 vCPUs (AMD EPYC).", "r²SCAN+rVV10 single point with independent-particle optics (77 atoms, 3×3×3 k-mesh, 1 k-point for the optics, 112 empty bands): 61 s on 16 vCPUs (AMD EPYC).", "Together these used 63 vCPU-minutes."]}}